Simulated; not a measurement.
{"formula": "Mg2PH", "space_group": "R-3m", "property": "Bader charges", "method": {"name": "r²SCAN, with Bader's analysis of the density", "program": "our DFT code", "known_error": "In our tests on over 100 crystals, our DFT code's and VASP's mean charges of an element differed by 0.01 e in the median, and by about 0.3 e at most, in perchlorates, where our DFT code's match a calculation with all the electrons."}, "notes": ["A Bader charge is not an oxidation state: in a salt it's usually smaller, and in an alloy it also counts how the atoms share the space.", "Our own script averages the atoms' charges, and gives any maximum of the density on a bond between two like atoms of a non-metal or metalloid to those atoms.", "The remaining notes are on the crystal's structure and ground state.", "The gap in r²SCAN is typically 20 to 30% too narrow, by our tests."], "structure": {"cell": {"a": 4.006, "c": 17.608}, "sites": [["Mg", "6c", 0, 0, 0.3979], ["P", "3a", 0, 0, 0], ["H", "3b", 0, 0, 0.5]], "relaxed_in": "r²SCAN", "starting_structure": "a calculated one from the Alexandria database"}, "values": {"mean_charges_e": {"Mg": 1.64, "P": -2.44, "H": -0.84}, "mean_basin_volumes_Å3": {"Mg": 6.9, "P": 46.3, "H": 21.1}}, "ground_state": {"method": "r²SCAN", "program": "our DFT code", "energy_above_hull_meV_per_atom": 66, "magnetic_order": "none"}, "run_times": {"this_property": ["Our DFT code, r²SCAN single point with Bader charges (4 atoms, 500 k-points): 6 s on 4 vCPUs (Intel Xeon)."]}}